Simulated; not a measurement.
{"formula": "FrAuPaTe3", "space_group": "Cmcm", "property": "refractive index and optical absorption", "method": {"name": "r²SCAN+rVV10 by independent particles, moved to HSE06's gap, without excitons, local fields, phonons or spin–orbit coupling", "program": "dft", "known_error": "We have no test on magnets, and in our tests on 54 other crystals with direct gaps over 1.2 eV, it missed the refractive index measured below the gap by 3% on average."}, "notes": ["Spin–orbit coupling, which is left out, splits a partly filled f shell, and may change the gap and this spectrum markedly.", "The onsets share the error of HSE06's gap. We have no test on such magnets, and in our tests on four magnetic dioxides of actinides HSE06 missed the measured gap by 0.3 eV on average.", "The remaining notes are on the crystal's structure and ground state.", "Nearly all the compounds of Fr from which the hull is built are copies of like elements' compounds, so a missing competing phase is likelier than usual.", "Few compounds of Pa have been made, so a missing competing phase is likelier than usual.", "A partly filled 5f shell has several states in r²SCAN, and a calculation can end in one that is up to 0.1 eV per atom above the lowest, with another gap and another ranking of the magnetic orders.", "With moments on an open 5f shell, the gap in r²SCAN+rVV10 was typically one to two thirds of HSE06's in our tests, both without spin–orbit coupling, which may narrow them.", "With spin–orbit coupling a gap in r²SCAN+rVV10 is usually too narrow, so it needn't be nearer the real one than the gap without.", "r²SCAN+rVV10 can choose the wrong magnetic order, or give one to a crystal that really has none."], "caution": "Some of these results are doubtful; see the notes after them.", "values": {"refractive_index_at_long_wavelengths": 2.68, "electronic_permittivity": 7.17, "refractive_index_at_589_nm": 2.91, "refractive_index_at_589_nm_by_polarisation": {"along a": 3.04, "along b": 2.73, "along c": 2.95}, "birefringence_at_long_wavelengths": 0.275, "birefringence_at_589_nm": 0.307, "abbe_number": null, "onset_of_direct_absorption_at_1_per_μm_eV": 1.72, "onset_above_band_gap_eV": 0.06, "onset_of_direct_absorption_at_10_per_μm_eV": 2.86, "direct_absorption_at_589_nm_per_μm": 1.1, "efficiency_of_an_ideal_solar_cell_0.5_μm_thick_by_direct_absorption_percent": 21.5}, "structure": {"cell": {"a": 4.449, "b": 17.055, "c": 11.511}, "sites": [["Fr", "4c", 0, 0.2513, 0.25], ["Au", "4c", 0, 0.537, 0.25], ["Pa", "4a", 0, 0, 0], ["Te", "4c", 0, 0.9364, 0.25], ["Te", "8f", 0, 0.3764, 0.548]], "relaxed_in": "r²SCAN+rVV10", "starting_structure": "a guess, made by putting other elements into another crystal's structure, with its cell estimated from like compounds, by learned potentials and a fit to DFT's volumes"}, "ground_state": {"method": "r²SCAN+rVV10", "program": "dft", "energy_above_hull_meV_per_atom": 0, "magnetic_order": "antiferromagnetic"}, "notes_on_the_results": {"notes": ["Every transition is moved up by 0.86 eV, which makes the least direct gap 1.65 eV, as in HSE06. That is also its band gap.", "The transition across r²SCAN+rVV10's least direct gap is forbidden or nearly so: its Kane energy 2|p|²/m is under 0.01 eV. The first transition at that point whose mean Kane energy is 1 eV or more lies 2.01 eV higher.", "Some polarisation reaches 1 per μm at 1.66 eV, and at 2.45 eV all of them do, a spread of 0.79 eV. By axis, it is first reached at 1.77 eV along a, 2.33 eV along b and 1.66 eV along c. In between, the strongest absorption falls back to 0.60 per μm, at 1.95 eV.", "Up to 9 eV, the mean ε₂, smoothed by 0.1 eV, has peaks of 0.40 at 1.8 eV, 9.3 at 3.7 eV, 9.8 at 4.3 eV and 7.8 at 6.7 eV.", "Light of 589 nm lies above the direct gap, so the index there is the real part of a complex one, which we haven't tested and which can change fast with the wavelength. The mean index rises by 0.3377 from 656 to 486 nm, for an Abbe number of 5.7, which doesn't count, since the crystal absorbs at or near those wavelengths.", "Sunlight (AM1.5G) offers 24.0 mA/cm² above the band gap of 1.65 eV, of which a film 500 nm thick on a mirror, with no reflection at its front, absorbs 17.4. With only the radiative loss of a perfect absorber with that gap, a film's efficiency would be 21.5%. That is as uncertain as the absorption near the edge.", "The shift exceeds the gap that it corrects, so the strength of the absorption near the edge is uncertain. Where that absorption is strong, the index is uncertain too, even at long wavelengths. In a magnet one shift for all transitions is crude, and those within an ion's own shell, which colour many such crystals, are missing. With Pa, spin–orbit coupling could lower the edge by anything from almost nothing to about 1.2 eV, and no value from this spectrum is corrected for that. If p, d or f levels of Au, Pa and Te form a band edge, spin–orbit coupling mixes them, which can brighten a weak or forbidden transition, though not one that parity forbids, and can shrink the spread between polarisations. r²SCAN+rVV10 misplaces the f levels of Pa, so the transitions from or to them are unreliable.", "The remaining notes are on the crystal's structure and ground state.", "The ground state's moments on protactinium are the spins alone, without the orbital moments that spin–orbit coupling brings. The real moments on protactinium, and their order, may be quite different, or they may vanish.", "The ground state's band edges weren't searched for again with spin–orbit coupling, so its gap with that may be too wide."]}, "run_times": {"this_property": ["HSE06 single point with band energies, 2 runs (24 atoms, 6 k-points, bands at 2 k-points, spin-polarised): 18 to 32 min each on 32 vCPUs (Intel Xeon).", "PBEsol+U single point, with its SCF unconverged, 2 runs (24 atoms, 4 k-points, spin-polarised): 6.5 to 9.1 min each on 4 vCPUs (Intel Xeon).", "PBEsol+U single point (24 atoms, 4 k-points, spin-polarised): 7.5 min on 16 vCPUs (Intel Xeon).", "PBEsol+U single point (24 atoms, 4 k-points, spin-polarised): 58 s on 4 vCPUs (Intel Xeon).", "PBEsol+U search for the lowest filling of the orbitals (24 atoms, 4 k-points, spin-polarised, light settings): 4.3 min on 16 vCPUs (AMD EPYC).", "r²SCAN+rVV10 single point with independent-particle optics (24 atoms, 48 k-points, 195 empty bands, k·p interpolation between the k-points, spin-polarised): 1.9 h on 16 vCPUs (Intel Xeon).", "r²SCAN+rVV10 single point with independent-particle optics (24 atoms, 48 k-points, 1 k-point for the optics, 89 empty bands, spin-polarised): 14 min on 32 vCPUs (Intel Xeon).", "Together these used 68 vCPU-hours."]}}